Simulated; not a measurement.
{"formula": "Ti5Si", "space_group": "Cmmm", "property": "magnetic moments under pressure", "method": {"name": "r²SCAN, from cells of slightly less and more volume with the shape and atoms relaxed, at 0 K", "program": "dft", "known_error": "In our tests of r²SCAN on three strongly magnetic metals, the net moment's fall with pressure was within 12% of the measured one in two of them, but three times too small in YFe₂, and in 29 crystals whose d ln m/d ln V was 1 or more, another meta-GGA found no magnetic order in half, and typically differed by a factor of two in the rest."}, "caution": "The crystal's structure or ground state is in some doubt; see the notes after the results.", "structure": {"cell": {"a": 3.88, "b": 13.118, "c": 3.828}, "sites": [["Ti", "2a", 0, 0, 0], ["Ti", "4i", 0, 0.3455, 0], ["Ti", "4j", 0, 0.1637, 0.5], ["Si", "2c", 0.5, 0, 0.5]], "relaxed_in": "r²SCAN", "starting_structure": "a calculated one from the Alexandria database"}, "values": {"log_moment_slope_with_log_volume": 2.93, "hydrostatic_bulk_modulus_GPa": 121}, "ground_state": {"method": "r²SCAN", "program": "dft", "energy_above_hull_meV_per_atom": 75, "magnetic_order": "antiferromagnetic"}, "notes_on_the_results": {"notes": ["With 2% less and more volume (steps of 0.02 in ln V), and the shape and atoms relaxed, in the same magnetic order, the pressure changes by +2.52 and −2.33 GPa, which is a bulk modulus of 121 GPa. Each 1% of volume changes a by 0.37%, b by 0.33% and c by 0.30%.", "The integral of the spin density's size, which is 0.41 μB per atom, changes by −5.88% when squeezed and by +5.86% when stretched, so d ln m/d ln V is 2.93.", "The remaining notes are on the crystal's structure and ground state.", "Another structure of this formula, one from the Materials Project in space group R32, lies 22 meV per atom below the crystal.", "Only some starts reach its moments, and DFT often gives such a metal moments that the real one lacks, so this one's may not be real."]}, "run_times": {"this_property": ["r²SCAN relaxation in a fixed cell, 6 runs (12 atoms, 540 k-points, spin-polarised): from 20 s (3 steps) to 2.2 min (4 steps) on 16 vCPUs, summing to 4.8 min."]}}